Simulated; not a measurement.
{"property": "core-level binding energies and their shifts (XPS)", "surface": "bare Ru(0001)", "species": "SiH2I2 (diiodosilane), after a reaction on the surface. It is split into Si (bonded to the surface's Ru), 2 × H (bonded to the surface's Ru) and 2 × I (bonded to the surface's Ru). Within the adsorbate 2 Si–H and 2 I–Si bonds opened.", "structure_from": "r²SCAN+rVV10 in our DFT code relaxed it, after a search with a learned potential. That search was for the whole adsorbate and met this product on the way, so other products may lie lower, and the barrier to it wasn't calculated. In that functional it lies at -6.29 eV from the clean slab and the free adsorbate.", "series": ["Core levels of the products of the adsorption of the disubstituted silanes, SiH2X2, on bare Ru(0001), changing the group X", "Core levels of the products of the adsorption of SiH2I2 on the close-packed faces of bare metals, changing the metal", "Core levels of the products of the adsorption of SiH2I2 on the metals, nitrides and oxides that meet in selective deposition, changing the surface", "Core levels of the products of the adsorption of SiH2I2 on Ru(0001), changing how the surface is ended"], "slab": "The slab was cut from the bulk crystal, with 4 atomic layers. The lowest 2 are held at the bulk's places. Here its cell has 64 Ru, Si, 2 H and 2 I in all, on 1.01 nm², which makes 0.99 of the added species per nm².", "definition": "A binding energy is the energy that takes one electron out of that atom's core shell, with the other electrons relaxed and the nuclei held, as in the main line of an X-ray photoelectron spectrum (XPS). It counts from the Fermi level. For a shift from a gas, the clean face's work function is added. A shift is this line less the other, so that a positive one is a higher binding energy. Its initial-state part is the change in the depth of the shell's Kohn–Sham level without a hole, and its final-state part is the rest, which is negative where the hole is better screened. Satellites, multiplets and vibrations are left out.", "method": "Plane-wave PAW DFT in VASP 6.6.1, in r²SCAN, RPBE and PBEsol, all on that one structure, with a cutoff of 450 eV, real-space projectors, Gaussian smearing of 0.15 eV, a shifted 3×3 mesh, and the Coulomb kernel cut off across the vacuum. The PAW files are Ru, Si_GW, H and I. Each energy is the difference of two self-consistent total energies, with and without the hole (ΔSCF). The hole is spherical and has no spin, and the rest of the core is frozen. The runs have no spin. The electron goes to the Fermi level. Our own classical correction, for a charge and its mirror image with the calculated dipole, takes out the repulsion of the hole's periodic images. Charges are Bader's, from critic2, and count the hole's own. They're only a rough guide to a shift, since a hole makes its atom's basin swell, and the border between two atoms of one element moves easily. So a species' gain of Bader electrons overstates what the hole draws from the slab, most of all where its atom is bonded to the surface. A bond here is a distance within about 0.4 Å of the sum of two covalent radii. For H that is 0.3 Å, so a line's fragment may be named without an H that bridges to the surface.", "scale": "The calculation gives only differences, so each functional is made to match one measured line of each element, which no shift depends on: Si 2p3/2 at 107.1 eV in SiH4 gas (our estimate from the 107.3 eV that Ozaki et al., 2016 give for Si 2p, which we take for the doublet's centre); I 3d5/2 at 627.56 eV in HI gas (as given by Beach, 1985); Ru 3d5/2 at 280 eV from the Fermi level in ruthenium (as given by the X-Ray Data Booklet).", "known_errors": "Our lab check was on faces of metals, clean and with atoms or small molecules. r²SCAN missed 19 measured shifts of the substrate's own top atoms by 0.07 eV on average, or 20% of their mean size (RPBE by 0.06 eV and PBEsol by 0.06 eV), and by 0.1 at most, and had the right sign in 15 of the 15 of 0.2 eV or more. It missed 34 binding energies by 0.20 eV on average, or 0.05% (RPBE by 0.26 eV and PBEsol by 0.27 eV), and by 0.7 at most. In a change of those from one species or surface to another it missed by 0.29 eV, or 23% of the changes' mean size. That met our own marks. It had no case like this one, with such a species on this sort of substrate, so these values' errors may be larger. On the molecules by which we chose the PAW files, r²SCAN's shifts differed on average from those of all-electron PySCF, whose whole core relaxes, by 0.18 eV for Si (7%; 6 molecules; 0.11 eV in the final-state part alone), 0.05 eV for I (1%; 3 molecules; 0.32 eV in the final-state part alone) and 0.34 eV for Ru (5%; 3 molecules; 0.07 eV in the final-state part alone). In tests on Al, Cu or Ru, a line moved by 0.02 eV on average and 0.07 at most with the holes twice as far apart, at the same coverage (6 holes, in PBEsol); by 0.01 eV on average and 0.02 at most with a finer k-mesh (6 holes, in PBEsol); by 0.04 eV on average and 0.14 at most with a cutoff of 600 eV and exact projectors (6 holes, in r²SCAN). At the top of a tall species the holes' distance moved one by 0.11 eV. No thicker slab of a metal was tested. No shift of a surface species from a free molecule was checked against measurements, and such a one also has the error of the face's vacuum level. The lines are for this coverage, and include the field of the species in the other cells. In three PBEsol tests outside metals, a quarter of the coverage moved a line by 0.14 to 0.37 eV, or 14 to 27% of the species' change to the vacuum level. A line also depends on its structure: bonds 0.02 Å shorter moved one molecule's Hf 4f by 0.22 eV.", "substrate": {"about": "Its own lines are of a hole in a supercell of 96 atoms of the bulk crystal, at the slab's calculated lattice. The scales' crystals have lattices of their own, so even a pure metal's line can differ a little from the one that sets its scale.", "binding_energy_eV": {"Ru 3d5/2": {"r²SCAN": 279.99, "RPBE": 280.0, "PBEsol": 279.99}}, "clean_face's_work_function_eV": {"r²SCAN": 5.05, "RPBE": 4.87, "PBEsol": 5.17}, "work_function_with_the_species_in_r²SCAN_eV": 4.46}, "lines": [{"line": "Si 2p3/2", "atom": "Si1", "which_is": "Si, bonded to 3 Ru of the surface", "atoms_like_it_with_itself": 1, "bond_lengths_ang": {"surface Ru": [2.31, 2.31, 2.45]}, "height_over_the_clean_face's_outermost_heavy_atom_ang": 1.8, "binding_energy_eV": {"r²SCAN": 98.42, "RPBE": 98.54, "PBEsol": 98.71}, "shifts": [{"from": "free SiH2I2's Si bonded to 2 H and 2 I", "eV": {"r²SCAN": -4.55, "RPBE": -4.44, "PBEsol": -4.08}, "initial-state_part_in_r²SCAN_eV": -1.12, "final-state_part_in_r²SCAN_eV": -3.43}], "in_r²SCAN": {"bader_charge_without_and_with_the_hole_e": [0.6, -0.11], "species'_gain_of_bader_electrons_with_the_hole": 1.69, "correction_for_the_hole's_images_already_included_eV": 0.0}}, {"line": "I 3d5/2", "atom": "I2", "which_is": "I, bonded to 3 Ru of the surface", "atoms_like_it_with_itself": 2, "bond_lengths_ang": {"surface Ru": [2.72, 2.72, 2.74]}, "height_over_the_clean_face's_outermost_heavy_atom_ang": 2.2, "binding_energy_eV": {"r²SCAN": 619.89, "RPBE": 619.96, "PBEsol": 619.95}, "shifts": [{"from": "free SiH2I2's I bonded to Si", "eV": {"r²SCAN": -1.7, "RPBE": -1.77, "PBEsol": -1.52}, "initial-state_part_in_r²SCAN_eV": 1.34, "final-state_part_in_r²SCAN_eV": -3.04}], "in_r²SCAN": {"bader_charge_without_and_with_the_hole_e": [-0.18, 0.07], "species'_gain_of_bader_electrons_with_the_hole": 0.8, "range_of_the_like_atoms'_initial-state_shifts_from_this_one_eV": [0.0, 0.18], "correction_for_the_hole's_images_already_included_eV": 0.0}}, {"line": "Ru 3d5/2", "atom": "Ru3", "which_is": "surface Ru bonded to 9 Ru, and to Si and I of the species", "atoms_like_it_with_itself": 1, "bond_lengths_ang": {"Ru": "2.63 to 2.82", "species Si": [2.45], "species I": [2.74]}, "height_over_the_clean_face's_outermost_heavy_atom_ang": 0.1, "binding_energy_eV": {"r²SCAN": 279.69, "RPBE": 279.71, "PBEsol": 279.71}, "shifts": [{"from": "the substrate's own line", "eV": {"r²SCAN": -0.3, "RPBE": -0.29, "PBEsol": -0.28}, "initial-state_part_in_r²SCAN_eV": -0.3, "final-state_part_in_r²SCAN_eV": 0.0}], "in_r²SCAN": {"bader_charge_without_and_with_the_hole_e": [-0.13, -0.38], "correction_for_the_hole's_images_already_included_eV": 0.0}}, {"line": "Ru 3d5/2", "atom": "Ru4", "which_is": "surface Ru bonded to H and 9 Ru", "atoms_like_it_with_itself": 4, "bond_lengths_ang": {"H": [1.9], "Ru": "2.55 to 2.73"}, "height_over_the_clean_face's_outermost_heavy_atom_ang": 0.0, "binding_energy_eV": {"r²SCAN": 279.66, "RPBE": 279.67, "PBEsol": 279.67}, "shifts": [{"from": "the substrate's own line", "eV": {"r²SCAN": -0.33, "RPBE": -0.32, "PBEsol": -0.32}, "initial-state_part_in_r²SCAN_eV": -0.26, "final-state_part_in_r²SCAN_eV": -0.07}], "in_r²SCAN": {"bader_charge_without_and_with_the_hole_e": [0.04, -0.25], "correction_for_the_hole's_images_already_included_eV": 0.0}}, {"line": "Ru 3d5/2", "atom": "Ru5", "which_is": "surface Ru bonded to H and 9 Ru, and to Si of the species", "atoms_like_it_with_itself": 2, "bond_lengths_ang": {"H": [1.85], "Ru": "2.60 to 2.88", "species Si": [2.31]}, "height_over_the_clean_face's_outermost_heavy_atom_ang": 0.1, "binding_energy_eV": {"r²SCAN": 279.69, "RPBE": 279.69, "PBEsol": 279.68}, "shifts": [{"from": "the substrate's own line", "eV": {"r²SCAN": -0.3, "RPBE": -0.3, "PBEsol": -0.32}, "initial-state_part_in_r²SCAN_eV": -0.32, "final-state_part_in_r²SCAN_eV": 0.02}], "in_r²SCAN": {"bader_charge_without_and_with_the_hole_e": [-0.23, -0.48], "correction_for_the_hole's_images_already_included_eV": 0.0}}, {"line": "Ru 3d5/2", "atom": "Ru6", "which_is": "surface Ru bonded to 9 Ru, and to I of the species", "atoms_like_it_with_itself": 5, "bond_lengths_ang": {"Ru": "2.57 to 2.73", "species I": [2.72]}, "height_over_the_clean_face's_outermost_heavy_atom_ang": 0.0, "binding_energy_eV": {"r²SCAN": 279.68, "RPBE": 279.7, "PBEsol": 279.71}, "shifts": [{"from": "the substrate's own line", "eV": {"r²SCAN": -0.31, "RPBE": -0.3, "PBEsol": -0.28}, "initial-state_part_in_r²SCAN_eV": -0.27, "final-state_part_in_r²SCAN_eV": -0.04}], "in_r²SCAN": {"bader_charge_without_and_with_the_hole_e": [0.0, -0.28], "range_of_the_like_atoms'_initial-state_shifts_from_this_one_eV": [-0.04, 0.05], "correction_for_the_hole's_images_already_included_eV": 0.0}}], "agreement_of_the_functionals": {"shifts_whose_sign_they_agree_on": 6, "shifts_whose_sign_they_disagree_on": 0, "their_mean_span": "0.13 eV, or 11% of the shifts' mean size"}, "clean_face's_top_atoms'_binding_energies_in_r²SCAN_eV": ["Ru bonded to 9 Ru, 0.0 Å deep: 279.65", "Ru bonded to 12 Ru, 2.0 Å deep: 280.16"], "structure": {"about": "In Å, with z along the outward normal. The atoms with lines are numbered, and the rest of the species and the slab's nearest atoms follow.", "cell_ang": [[10.788, 0.0, 0.0], [-5.394, 9.343, 0.0], [0.0, 0.0, 19.0]], "atoms": ["Si1 0.00 0.00 0.00", "I2 -0.01 -4.50 0.48", "Ru3 0.00 1.81 -1.65", "Ru4 2.73 -2.91 -1.77", "Ru5 1.44 -0.61 -1.70", "Ru6 -1.35 -5.26 -1.76", "I 0.00 3.53 0.48", "H 2.74 -1.39 -0.64", "Ru -1.44 -0.62 -1.70", "Ru 4.05 -2.14 -3.82", "Ru -1.35 -6.81 -3.81", "Ru 2.69 -4.47 -3.82", "Ru 1.35 -2.13 -3.81", "Ru -2.69 -4.47 -3.82", "Ru 0.01 -4.48 -3.82", "Ru 2.70 0.21 -3.82", "Ru -1.34 2.52 -3.80", "Ru 4.07 -0.57 -1.76", "Ru 1.36 2.52 -3.80", "Ru -1.35 4.11 -1.77", "Ru -2.66 -7.59 -1.77", "Ru 1.35 4.11 -1.77", "Ru 5.40 -2.89 -1.78", "Ru 0.00 0.20 -3.81", "Ru 0.00 -2.93 -1.76", "Ru 1.35 -5.26 -1.76", "Ru 0.00 -7.62 -1.78", "Ru -2.73 -2.91 -1.77", "Ru -2.74 1.75 -1.77", "H -2.75 -1.38 -0.63"]}, "run_times": ["the ground state of a slab in VASP, in PBEsol and then RPBE and then r²SCAN (69 atoms): 1,437 s on 16 vCPUs (Intel Xeon).", "a core hole of a slab in VASP, in PBEsol and then RPBE and then r²SCAN, 6 runs (69 atoms): 953 to 3,685 s each on 16 vCPUs (AMD EPYC, Intel Xeon)."]}